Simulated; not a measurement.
{"material": "amorphous SiO₂/largely crystalline HfO₂ with an oxide layer of Te, at 10.9×10¹⁴ cations/cm²", "family": "thinner and thicker dipole layers between amorphous silica and largely crystalline hafnia", "design": {"dopant": "Te", "codopant": null, "share": 50, "cations": 12}, "added_cations_1e14_per_cm2": {"Te": 10.88}, "method": "Learned potentials made this structure. NEP89 quenched the two films, and PET-MAD relaxed them, and then, with every mass set to 25 u, melted the middle of the stack at 5000 K, held it at 3200 K for 4.5 ps, cooled it to 1400 K in 9 ps and then to 100 K, and relaxed it. r²SCAN at 500 eV (PAW, Γ point, dipole correction) then relaxed it for up to 12 steps, towards 0.12 eV/Å. Atoms tagged 0 stayed where the potentials put them, and those tagged 2 moved as one body. The undoped stacks' and crystalline oxides' values were calculated beforehand in the DFT code, with the same PAW files. A threshold shift is the vacuum step of a blank, which is the same stack with a layer of HfO₂, less this stack's. The blank's layer has as many cations as this one. What HSE06 adds to the blank is taken from a blank with eight. No cell was tested for whether bonds still join the silica to the hafnia.", "check_against_measurements": "At this dose the method failed its check. With La, Al and Y, mean shifts from the blank were 0.37 V off, where predicting no shift gives 0.29, though the three came out in the measured order. From the stack with no layer, which wasn't the check's zero, they were 0.20 V off. The measured values were interpolated or scaled from other doses, and the other elements and quantities are unchecked at this one. No measured shift was compared for Te.", "limits": "There is no silicon channel, gate metal or fixed charge, and the layer was put at the interface by hand. The potentials have no explicit long-range electrostatics. PET-MAD's energies favour large dipoles more than r²SCAN's do, so it probably exaggerates differences between layers. The slab's free faces can set its gap. The melt's height is fixed by an assumed volume for each oxide, which the added thickness mostly repeats.", "note": "This is one small glass. Its step scatters from glass to glass by 0.6 to 1.2 V, depending on the layer, so only the mean of many is a prediction. A state's shares are as the DFT code divides it among the atoms, and another division would give other shares.", "zero_of_the_shifts": "The blank only adds HfO₂ to HfO₂, which should shift nothing, yet its vacuum step lies 0.41 ± 0.05 V from that of the stack with no layer, for an unknown cause. So the zero of these shifts is unsure by about that much, and those from the blank were mostly more negative than the measured ones.", "threshold_shift_of_all_cells_V": {"mean": -0.941, "standard_error": 0.08, "cells": 128, "mean_from_the_stack_with_no_layer": -0.531}, "r2SCAN": {"vacuum_step_hafnia_less_silica_eV": -0.936, "slab_gap_eV": 3.036, "highest_filled_state_shares": {"O": 0.72, "Si": 0.01, "Hf": 0.01, "Te": 0.26}, "lowest_empty_state_shares": {"O": 0.42, "Si": 0.0, "Hf": 0.03, "Te": 0.56}, "threshold_shift_V": -0.176, "largest_force_left_eV_per_angstrom": 0.373, "dopants": {"Te": {"effective_coordination_number": 3.3, "oxygen_bond_angstrom": 1.937, "share_of_its_oxygens_on_Si": 0.18, "share_of_its_oxygens_on_Hf": 0.45}}, "Si_O_Si_bridges": 45, "oxygens_on_one_Si": 6, "O_O_bonds": 0}, "structure_from_the_learned_potentials": {"cell_angstrom": [10.5, 10.5, 32.0], "elements": "O O O Si O Si Si Si O O O O O O Si O Si Si O O O O O O Si O Si O O Si Si Si O Si O O O Si Si O O O O O O O O Si O O O Si O Si O O O O O O Si O Si O Si O Si O Si O Si O O O O O O O Hf O O O O O O Hf Hf Hf O Hf O Hf O O Hf O O O O O O O O O O Hf O O Hf O O O O Hf O Hf Hf O O O O Hf O Hf O O Hf O O O Hf Hf O O Hf Hf Hf Hf O Hf Hf O O Hf O Te O O Te O Te Te Te Te O Te Te O O O Te O Te O O O O O O Te O O O O O O O O O Te", "tags": "101000111111111001111000110001010101111100111011101011100000001001110000112112112122122211111222121211211222112211112222212112211111212222212221111111111111111111111111111111111111", "positions_angstrom": [[6.299, 7.118, 11.533], [4.009, 0.845, 5.861], [0.432, 2.199, 9.989], [4.506, 9.771, 5.976], [3.148, 3.468, 6.328], [2.521, 4.906, 6.925], [3.268, 5.012, 9.884], [9.308, 1.977, 9.854], [4.531, 8.953, 11.792], [9.983, 5.635, 10.552], [4.923, 3.358, 13.231], [9.902, 9.498, 12.333], [2.192, 5.955, 10.616], [0.553, 0.831, 13.791], [8.762, 4.771, 9.917], [4.399, 2.02, 8.221], [7.486, 9.611, 6.167], [4.73, 1.104, 9.592], [0.567, 2.638, 21.081], [4.47, 0.756, 12.791], [7.242, 9.486, 12.002], [7.993, 0.663, 6.026], [10.472, 0.589, 6.411], [8.596, 8.468, 5.753], [5.996, 8.493, 12.317], [7.37, 5.558, 9.799], [9.773, 7.464, 6.309], [3.448, 8.718, 5.265], [9.188, 4.302, 8.438], [3.558, 10.276, 11.829], [3.411, 1.947, 6.924], [1.334, 2.188, 13.366], [0.634, 7.739, 5.42], [1.504, 2.77, 11.036], [2.069, 1.305, 7.582], [2.148, 9.694, 12.43], [0.675, 6.833, 12.571], [8.66, 9.767, 11.315], [0.748, 6.557, 10.99], [9.398, 9.297, 18.754], [2.666, 6.396, 6.217], [0.243, 10.16, 8.806], [8.833, 8.792, 10.02], [8.622, 3.28, 10.571], [7.884, 0.993, 19.438], [9.349, 5.873, 6.236], [5.791, 10.325, 9.523], [0.724, 9.803, 13.198], [0.763, 7.962, 10.2], [8.902, 1.745, 8.304], [5.28, 2.157, 10.724], [9.834, 4.478, 6.95], [4.766, 5.351, 10.368], [5.385, 2.04, 12.361], [2.682, 3.542, 10.273], [1.863, 9.152, 7.105], [10.144, 7.732, 7.886], [6.03, 9.548, 5.395], [9.42, 3.087, 6.145], [0.948, 4.583, 7.099], [9.185, 1.55, 6.704], [3.348, 5.159, 8.282], [6.016, 6.36, 10.149], [7.209, 9.273, 7.73], [2.166, 7.961, 5.991], [7.699, 4.488, 12.938], [10.228, 8.665, 9.198], [6.936, 1.699, 12.708], [1.078, 0.036, 7.466], [4.611, 9.432, 7.574], [5.838, 8.989, 8.528], [5.655, 7.423, 8.917], [8.385, 7.854, 22.482], [4.638, 1.09, 19.335], [1.721, 4.37, 26.683], [6.022, 8.278, 13.923], [10.418, 9.749, 21.189], [4.16, 0.861, 26.733], [7.053, 9.589, 22.543], [10.26, 1.607, 18.745], [1.756, 2.624, 24.726], [1.486, 4.724, 16.655], [1.72, 0.87, 26.679], [6.973, 7.865, 26.684], [5.854, 0.918, 23.097], [5.598, 4.364, 25.21], [0.35, 4.367, 25.207], [8.266, 6.113, 26.307], [8.528, 4.438, 22.955], [7.288, 2.551, 22.6], [8.265, 0.696, 22.304], [1.725, 6.314, 22.564], [9.171, 4.13, 18.747], [4.163, 4.363, 26.734], [5.597, 0.862, 25.211], [9.411, 0.866, 26.735], [6.115, 7.234, 16.44], [1.758, 9.615, 24.725], [3.406, 2.91, 21.599], [9.414, 4.365, 26.733], [0.751, 8.778, 14.482], [5.866, 7.742, 23.076], [9.729, 2.618, 24.917], [0.591, 5.938, 21.008], [6.744, 2.898, 17.983], [8.264, 9.613, 26.309], [9.734, 9.618, 24.92], [4.481, 2.613, 24.92], [1.597, 9.672, 22.54], [5.337, 9.614, 21.396], [7.008, 6.116, 24.724], [9.732, 6.116, 24.914], [3.453, 5.767, 21.662], [8.713, 2.221, 17.699], [0.838, 4.357, 23.048], [9.885, 4.358, 21.412], [8.263, 2.615, 26.31], [4.483, 9.612, 24.917], [7.009, 9.61, 24.726], [6.972, 4.367, 26.68], [1.722, 7.864, 26.677], [4.507, 0.998, 21.412], [1.759, 6.112, 24.721], [7.298, 6.077, 22.575], [0.574, 7.916, 23.108], [4.483, 6.113, 24.917], [0.347, 0.869, 25.21], [2.613, 10.205, 20.6], [0.504, 0.887, 23.093], [3.012, 0.714, 22.799], [4.596, 7.653, 21.41], [1.797, 2.431, 22.666], [9.414, 7.863, 26.73], [5.908, 6.121, 20.995], [0.35, 7.864, 25.205], [5.601, 7.862, 25.21], [3.014, 6.112, 26.306], [3.013, 2.614, 26.308], [4.163, 7.862, 26.734], [4.79, 4.316, 21.155], [3.014, 9.612, 26.308], [7.006, 2.613, 24.727], [6.97, 0.864, 26.68], [9.654, 1.172, 20.635], [4.675, 3.723, 16.074], [8.39, 7.128, 16.415], [3.431, 0.36, 10.292], [10.035, 2.734, 16.147], [4.722, 7.76, 15.3], [8.564, 2.835, 21.037], [2.824, 9.338, 18.919], [0.663, 6.847, 14.5], [1.406, 6.462, 18.01], [5.745, 4.394, 14.716], [4.518, 4.026, 19.135], [4.89, 2.543, 18.002], [8.252, 2.856, 13.512], [4.105, 8.091, 19.472], [0.02, 7.046, 16.759], [0.648, 3.35, 12.381], [7.642, 5.227, 18.873], [2.718, 7.313, 17.038], [1.352, 2.892, 16.545], [5.905, 2.562, 21.151], [4.188, 6.177, 14.512], [8.327, 7.004, 18.497], [2.939, 8.099, 22.41], [8.129, 0.438, 16.914], [1.938, 2.874, 14.69], [7.602, 9.894, 18.458], [9.296, 6.648, 14.545], [5.885, 4.378, 23.002], [8.376, 5.673, 20.732], [7.978, 5.318, 16.652], [7.674, 9.07, 20.532], [2.27, 1.744, 12.085], [7.183, 2.936, 15.118], [8.82, 0.784, 10.808], [1.335, 8.151, 19.205], [9.396, 8.181, 20.56]]}, "structure_after_r2SCAN": {"cell_angstrom": [10.5, 10.5, 32.0], "elements": "O O O Si O Si Si Si O O O O O O Si O Si Si O O O O O O Si O Si O O Si Si Si O Si O O O Si Si O O O O O O O O Si O O O Si O Si O O O O O O Si O Si O Si O Si O Si O Si O O O O O O O Hf O O O O O O Hf Hf Hf O Hf O Hf O O Hf O O O O O O O O O O Hf O O Hf O O O O Hf O Hf Hf O O O O Hf O Hf O O Hf O O O Hf Hf O O Hf Hf Hf Hf O Hf Hf O O Hf O Te O O Te O Te Te Te Te O Te Te O O O Te O Te O O O O O O Te O O O O O O O O O Te", "tags": "101000111111111001111000110001010101111100111011101011100000001001110000112112112122122211111222121211211222112211112222212112211111212222212221111111111111111111111111111111111111", "positions_angstrom": [[6.229, 7.151, 11.532], [4.009, 0.845, 5.861], [0.426, 2.189, 10.027], [4.506, 9.771, 5.976], [3.148, 3.468, 6.328], [2.521, 4.906, 6.925], [3.267, 5.011, 9.889], [9.304, 1.994, 9.857], [4.457, 8.999, 11.736], [10.014, 5.642, 10.517], [4.775, 3.455, 13.104], [9.857, 9.517, 12.283], [2.228, 6.017, 10.58], [0.446, 0.864, 13.767], [8.769, 4.791, 9.917], [4.399, 2.02, 8.221], [7.486, 9.611, 6.167], [4.705, 1.112, 9.59], [-0.049, 3.144, 20.533], [4.419, 0.791, 12.772], [7.186, 9.527, 11.936], [7.993, 0.663, 6.026], [10.472, 0.589, 6.411], [8.596, 8.468, 5.753], [5.928, 8.56, 12.259], [7.389, 5.604, 9.804], [9.773, 7.464, 6.309], [3.448, 8.718, 5.265], [9.188, 4.302, 8.438], [3.49, 10.326, 11.815], [3.411, 1.947, 6.924], [1.215, 2.279, 13.448], [0.634, 7.739, 5.42], [1.456, 2.811, 11.102], [2.069, 1.305, 7.582], [2.087, 9.759, 12.418], [0.697, 6.87, 12.519], [8.616, 9.788, 11.276], [0.771, 6.579, 10.953], [8.795, 9.665, 18.159], [2.666, 6.396, 6.217], [0.243, 10.16, 8.806], [8.806, 8.805, 9.988], [8.612, 3.302, 10.56], [7.391, 1.413, 18.856], [9.349, 5.873, 6.236], [5.753, 10.322, 9.522], [0.654, 9.851, 13.176], [0.762, 7.989, 10.177], [8.902, 1.745, 8.304], [5.263, 2.17, 10.702], [9.834, 4.478, 6.95], [4.783, 5.321, 10.351], [5.297, 2.101, 12.34], [2.628, 3.574, 10.307], [1.863, 9.152, 7.105], [10.144, 7.732, 7.886], [6.03, 9.548, 5.395], [9.42, 3.087, 6.145], [0.948, 4.583, 7.099], [9.185, 1.55, 6.704], [3.348, 5.159, 8.282], [6.01, 6.363, 10.151], [7.209, 9.273, 7.73], [2.166, 7.961, 5.991], [7.57, 4.562, 12.778], [10.212, 8.675, 9.192], [6.831, 1.786, 12.773], [1.078, 0.036, 7.466], [4.611, 9.432, 7.574], [5.838, 8.989, 8.528], [5.655, 7.423, 8.917], [7.722, 8.33, 21.976], [3.901, 1.631, 18.807], [1.092, 4.865, 26.151], [5.924, 8.428, 13.874], [9.788, 10.248, 20.591], [3.531, 1.356, 26.201], [6.443, 10.061, 22.003], [9.684, 2.169, 18.126], [1.127, 3.118, 24.194], [1.041, 4.578, 17.041], [1.091, 1.365, 26.147], [6.344, 8.36, 26.152], [5.23, 1.416, 22.564], [4.968, 4.859, 24.678], [-0.28, 4.862, 24.676], [7.637, 6.608, 25.776], [7.895, 4.932, 22.461], [6.635, 3.037, 22.078], [7.639, 1.174, 21.747], [1.082, 6.813, 22.041], [8.434, 4.503, 18.241], [3.534, 4.858, 26.202], [4.968, 1.357, 24.679], [8.781, 1.361, 26.203], [5.635, 7.691, 16.391], [1.129, 10.11, 24.193], [2.779, 3.42, 21.112], [8.784, 4.86, 26.201], [0.683, 8.788, 14.431], [5.205, 8.242, 22.544], [9.1, 3.113, 24.386], [-0.069, 6.407, 20.504], [6.028, 3.216, 17.622], [7.635, 10.108, 25.777], [9.105, 10.113, 24.388], [3.852, 3.108, 24.388], [0.96, 10.162, 21.997], [4.732, 10.121, 20.848], [6.378, 6.61, 24.192], [9.103, 6.61, 24.382], [2.799, 6.283, 21.111], [7.944, 2.711, 17.046], [0.205, 4.844, 22.528], [9.236, 4.836, 20.924], [7.634, 3.11, 25.778], [3.853, 10.107, 24.385], [6.38, 10.104, 24.194], [6.343, 4.862, 26.148], [1.093, 8.359, 26.145], [3.875, 1.501, 20.864], [1.129, 6.607, 24.189], [6.655, 6.575, 22.057], [-0.065, 8.419, 22.567], [3.854, 6.608, 24.385], [-0.283, 1.364, 24.678], [1.933, 10.697, 20.05], [-0.143, 1.382, 22.533], [2.372, 1.201, 22.247], [3.962, 8.163, 20.872], [1.164, 2.922, 22.14], [8.785, 8.358, 26.198], [5.261, 6.627, 20.474], [-0.28, 8.359, 24.673], [4.972, 8.357, 24.678], [2.384, 6.607, 25.774], [2.383, 3.109, 25.777], [3.533, 8.357, 26.202], [4.144, 4.825, 20.641], [2.385, 10.106, 25.776], [6.377, 3.108, 24.195], [6.34, 1.359, 26.148], [9.038, 1.694, 20.125], [4.484, 4.344, 15.772], [8.124, 7.43, 15.976], [3.374, 0.425, 10.285], [9.539, 3.082, 15.724], [4.412, 8.025, 15.059], [7.933, 3.306, 20.54], [2.154, 9.802, 18.405], [0.498, 6.87, 14.414], [1.024, 6.588, 17.809], [5.567, 4.765, 14.36], [3.898, 4.562, 18.644], [4.168, 3.095, 17.48], [8.145, 2.99, 13.468], [3.496, 8.628, 18.936], [-0.407, 7.095, 16.536], [0.532, 3.396, 12.388], [6.991, 5.681, 18.366], [2.238, 7.223, 16.608], [0.64, 2.798, 16.674], [5.27, 3.066, 20.621], [4.045, 6.434, 14.168], [7.872, 7.339, 18.006], [2.296, 8.601, 21.858], [7.549, 0.822, 16.363], [1.621, 2.934, 14.836], [7.014, 10.323, 17.896], [9.132, 6.844, 14.249], [5.243, 4.874, 22.478], [7.69, 6.087, 20.209], [7.43, 5.699, 16.119], [7.089, 9.532, 19.982], [2.228, 1.845, 12.195], [7.026, 3.242, 15.047], [8.758, 0.81, 10.788], [0.805, 8.506, 18.712], [8.811, 8.67, 19.987]]}, "run_times": ["melt and quench of 2 cells with the learned potential PET-MAD, 64 runs (180 atoms): 2,871 to 10,060 s each on 4 vCPUs (AMD EPYC, Intel Xeon).", "r²SCAN relaxation, 128 runs (180 atoms): 181 to 1,734 s each on 16 vCPUs (AMD EPYC, Intel Xeon).", "HSE06 single point, 4 runs (180 atoms): 1,315 to 2,470 s each on 16 vCPUs (Intel Xeon)."]}